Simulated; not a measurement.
{"formula": "Ba2Ir3PdSb4", "space_group": "P-4m2", "property": "surface energy and work function", "of": {"face": "(0 0 1)", "terminations": ["half a plane of Ba, with Sb at 1.28 Å beneath it as cut", "half a plane of Ba, with Ir at 1.39 Å beneath it as cut"]}, "method": {"name": "r²SCAN on a slab", "program": "dft", "known_error": "In our r²SCAN tests, work functions were 0.2 eV too low on average and up to 0.7 (37 faces of 16 crystals), and five elements' mean surface energies within 21% of measurement; compounds' are untested."}, "notes": ["The surface stress is rough: in our test on one face of a metal, it went from 0.8 to 1.9 N/m with the mesh and the thickness.", "The cut leaves half of one plane on each side, and a face that ends in a whole plane can have very different values.", "The cut breaks 17.8 Ba–Sb (3.53 to 3.59 Å), 15.6 Ba–Ir (3.52 to 3.84 Å), 4.5 Ba–Pd (3.52 Å) and 4.5 Ir–Sb (2.67 Å) bonds per nm², for the two new faces together.", "The slab's two sides differ, so its energy and stress are their means, and any pair of numbers is in the order of the terminations.", "The slab is bare and stoichiometric. A learned potential (PET-OMat) chose its cut and starting positions, from which r²SCAN relaxed it, with its middle held. A reconstruction may have been missed, and no other thickness was tried.", "The values leave out spin–orbit coupling."], "structure": {"cell": {"a": 4.738, "c": 10.439}, "sites": [["Ba", "2g", 0, 0.5, 0.2494], ["Ir", "1a", 0, 0, 0], ["Ir", "2g", 0, 0.5, 0.6174], ["Pd", "1b", 0.5, 0.5, 0], ["Sb", "1c", 0.5, 0.5, 0.5], ["Sb", "1d", 0, 0, 0.5], ["Sb", "2g", 0, 0.5, 0.8734]], "relaxed_in": "r²SCAN", "starting_structure": "a calculated one from the Alexandria database", "slab": {"atoms": 40, "thickness_A": 20.9, "surface_cell": {"a": 6.7, "b": 6.7, "gamma": 90.0}}}, "values": {"mean_surface_energy_J_per_m2": 0.94, "work_function_eV": [1.82, 1.97], "mean_tensile_surface_stress_averaged_over_directions_N_per_m": 0.4, "outer_atoms_move_out_from_slab_middle_A": [{"Ba": -0.2}, {"Ba": -0.13}]}, "ground_state": {"method": "r²SCAN", "program": "dft", "energy_above_hull_meV_per_atom": 27, "magnetic_order": "none"}, "notes_on_the_results": {"notes": ["Another cut of this face gives 0.97 J/m², as the mean of its two sides."]}, "run_times": {"this_property": ["The learned potential PET-OMat, first guess at the structure, which DFT may not use (10 atoms): 11 s on 4 vCPUs (AMD EPYC).", "The learned potential PET-OMat, screening and relaxations of candidate slabs, 3 runs (at most 112 atoms): from 73 s (1 face) to 4.5 min (13 faces) on 16 vCPUs, summing to 7.2 min.", "r²SCAN relaxation in a fixed cell, 5 runs (cell with vacuum): from 70 s (20 atoms, 64 k-points, 4 steps) to 6.0 min (60 atoms, 16 k-points, 6 steps) on 16 vCPUs (Intel Xeon), summing to 13 min.", "r²SCAN single point, 10 runs: from 22 s (10 atoms, 1,008 k-points) to 5.3 min (60 atoms, 30 k-points, cell with vacuum) on 16 vCPUs (Intel Xeon), summing to 19 min.", "Together these used 10 vCPU-hours.", "These runs were for 5 cuts of its faces together."]}}